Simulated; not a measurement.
{"formula": "Ca2La2Co", "space_group": "P4/mmm", "property": "electric field gradients and quadrupole couplings", "method": {"name": "r²SCAN", "program": "dft", "known_error": "In our tests on 74 crystals, 83 quadrupole couplings of various elements lay typically 10% from the measured ones, and within 25% four times in five, though small ones can be far off."}, "notes": ["The gradients are for atoms at rest. Vzz is the tensor's principal value of largest size. A coupling is the size of eQVzz/h, for the isotope's tabulated quadrupole moment Q (Stone, IAEA, INDC(NDS)-0833, 2021). A site's number counts its element's sites in the structure's order.", "The remaining notes are on the crystal's structure and ground state.", "r²SCAN puts the magnetic metals Cr, Fe and Co too low in energy beside many of their compounds, so one that has been made can seem unstable, most of all where that element is among its competing phases."], "caution": "Some of these results are doubtful; see the notes after them.", "values": {"sites": {"Ca1": {"Vzz_1e21_V_per_m2": -5.29, "asymmetry": 0.0, "isotope": "43Ca", "quadrupole_coupling_size_MHz": 5.22, "highest_NQR_line_MHz": 1.12}, "Ca2": {"Vzz_1e21_V_per_m2": -1.22, "asymmetry": 0.0, "isotope": "43Ca", "quadrupole_coupling_size_MHz": 1.21, "highest_NQR_line_MHz": 0.258}, "La": {"Vzz_1e21_V_per_m2": -6.57, "asymmetry": 0.86, "isotope": "139La", "quadrupole_coupling_size_MHz": 32.7, "highest_NQR_line_MHz": 6.45}, "Co": {"Vzz_1e21_V_per_m2": -8.95, "asymmetry": 0.0, "Vzz_axis": "along c (towards a neighbouring Ca)", "isotope": "59Co", "quadrupole_coupling_size_MHz": 90.9, "highest_NQR_line_MHz": 19.5}}}, "structure": {"cell": {"a": 5.367, "c": 5.952}, "sites": [["Ca", "1a", 0, 0, 0], ["Ca", "1c", 0.5, 0.5, 0], ["La", "2e", 0, 0.5, 0.5], ["Co", "1b", 0, 0, 0.5]], "relaxed_in": "r²SCAN", "starting_structure": "a calculated one from the Alexandria database"}, "ground_state": {"method": "r²SCAN", "program": "dft", "energy_above_hull_meV_per_atom": 68, "magnetic_order": "none"}, "notes_on_the_results": {"notes": ["By Löwdin's projections, Co's d orbitals hold 8.03 electrons, and dxy + dx²−y² − (dxz + dyz)/2 − dz² is −0.08, with z along the axis of Vzz. These counts move charge from anions to cations, so they compare only between sites with like neighbours, and to about 0.03 electron. A positive imbalance makes Vzz more positive, but uneven p orbitals, which aren't counted, often outweigh it.", "At Ca1, Ca2 and La, a coarser mesh of k-points may change the gradient by up to a quarter, or by 0.04 × 10²¹ V/m² where it is small.", "Where the asymmetry is near 1, Vzz's sign and axis say little."]}, "run_times": {"this_property": ["r²SCAN single point with electric field gradients, 2 runs (5 atoms): 21 s (1,134 k-points) and 39 s (2,268 k-points) on 4 vCPUs (AMD EPYC).", "r²SCAN single point (5 atoms, 500 k-points): 16 s on 4 vCPUs (AMD EPYC).", "Together these used 5.1 vCPU-minutes."]}}